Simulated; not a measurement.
{"title": "Electromigration: the electrons' wind on dissolved Cr as it jumps into a vacancy of Ir", "method": "Plane-wave PAW DFT, at 570 eV with a Fermi–Dirac smearing of 0.1 eV and no spin–orbit coupling, in a cell of 64 sites at the cold lattice. r²SCAN relaxed this named jump's ends, from shaken starts, and its path, by a nudged elastic band of five images, and searched its start and top for lower electronic states. Other routes through the crystal weren't searched here. On a spline through that band, and with no further relaxation, 17 images (half of them by symmetry) gave self-consistent Hamiltonians on 5×5×5 k-points, which the program projected on s, p and d orbitals on 2×2×2. The highest energy is that of a parabola through the top three. The wind is from our own script, and not from that program. It sets each Hamiltonian into the infinite crystal, solves for the scattered waves at the Fermi level (broadened by 0.06 eV) to all orders, fills them as a current would with one relaxation time for all, in both spins, and sums their work on the atom and its yielding neighbours. Between images it interpolates the Hamiltonians by a cubic, and takes more points of that wherever the force peaks. PBEsol and RPBE take the same path, scaled to each one's own volume of the crystal, and start from the same spin state. This is a jump in the bulk, whereas atoms in a thin line mostly move along its boundaries and faces.", "our tests": "From cells of 64 sites to ones of 108 or 125, r²SCAN's K changed by 1 to 11% for the own atoms of Al, Cu and Mo, by 9 µΩ·cm (over half of a value near zero) for Rh's, and by 40% for Ni in NiAl. From about 100 sites to twice as many, it changed by 7% for that jump and by 4% for one of Al in CuAl2. Twice as many images changed it by 2% or less for Mn in Cu and Nb in Al3Nb, by 3 and 12 µΩ·cm (17% and nearly all, of values near zero) for Ir in IrAl and Rh in RhSi, and by 6 to 48% for Co in Cu, Rh, Ir, W and Co2Si, whose electronic state seems to switch on the way. A band of 11 images changed it by at most 5% in five crooked jumps, and twice the broadening raised Mo's by 11%. On unrelaxed jumps in PBEsol, a rough second route through the program's own linear response gave the force at the top within about 15% in Cu and Al and 35% in Mo. The single relaxation time is untested, and matters most where electrons and holes nearly cancel.", "lab check": "This method missed its lab check. Against 14 firmly measured effective charges times resistivities, nearly all in noble or simple metals, the main method had the wrong sign in 1 (sodium, whose cold cell distorted), and erred by a factor of 1.7 on average, with a wrong sign counted as tenfold. Against 14 less certain ones it had the wrong sign in 4, and the factor was 3.3. In transition metals its sign was wrong in 3 of 4. Most measurements include the direct force, and laboratories differ severalfold. We found none for Ru, Mo, Rh, Ir, W or a compound.", "host": {"formula": "Ir", "structure": "fcc", "space group": "Fm-3m (225)", "a, b and c in r²SCAN, Å": [3.846, 3.846, 3.846]}, "jump": {"sites": "from the Ir site to another", "length, Å": 2.72, "in units of a, b and c": [0.0, 0.5, 0.5]}, "result": {"about": "K is the current's work over the whole jump, divided by the jump's length, the charge e and the current density. It's negative where the atom is pushed along the electrons' flow, towards the anode, and K over the metal's resistivity is the wind's part of this jump's effective charge Z*. The field's direct force isn't in it. An element's measured Z* combines all the jumps that carry it through the crystal, and a solute's also has the flow of vacancies around it.", "the wind's coefficient K, in µΩ·cm, for a current along the jump": {"r²SCAN": 16, "PBEsol": 32, "RPBE": 25}, "K with the Fermi level 0.05 eV lower and higher, in r²SCAN": [14, 17], "direction": "The direction is uncertain, as a value lies within 20 µΩ·cm of zero or changes sign with the Fermi level. K's real sign may be the opposite, since this method often had the wrong sign against the few, uncertain measurements in transition metals.", "the size of its mean force at 10 MA/cm², in r²SCAN, eV/µm": 0.016, "the highest energy over the start, with no current, eV": {"r²SCAN": 1.56, "PBEsol": 1.96, "RPBE": 1.61}, "rates": {"about": "The common logarithm of (kT/h) exp(−E/kT), per second, for this jump once the vacancy is there, with the highest energy as E. The prefactor is assumed, so it may be a power of ten or two off. In our tests, larger cells changed such barriers by up to 7%, or by up to about 2.5 powers of ten at 105 °C.", "105 °C": {"r²SCAN": -7.9, "PBEsol": -13.2, "RPBE": -8.6}, "400 °C": {"r²SCAN": 1.5, "PBEsol": -1.5, "RPBE": 1.1}}}, "along the path, in r²SCAN": {"the atom's progress along the jump at each image, Å": [0.03, 0.19, 0.35, 0.51, 0.68, 0.84, 1.02, 1.19, 1.36, 1.53, 1.7, 1.87, 2.04, 2.21, 2.37, 2.53, 2.69], "energy at each image, eV": [0.0, 0.07, 0.26, 0.53, 0.86, 1.18, 1.41, 1.53, 1.56, 1.53, 1.41, 1.18, 0.86, 0.53, 0.26, 0.07, 0.0], "K in each stretch between images, µΩ·cm": [18, 25, 28, 23, 22, 17, 3, -6, -6, 3, 17, 22, 23, 28, 25, 18], "its nearest atoms in r²SCAN, Å": {"at the start": ["2 Ir at 2.68", "4 Ir at 2.69", "4 Ir at 2.71", "1 Ir at 2.73"], "at the top": ["4 Ir at 2.47", "4 Ir at 2.96"]}, "its moment at each image, μB": [2.3, 2.5, 2.6, 2.6, 2.7, 2.8, 2.9, 2.9, 2.9, 2.9, 2.9, 2.8, 2.7, 2.6, 2.6, 2.5, 2.3], "the whole defect's resistivity, µΩ·cm per at.%": {"by our script, with Ziman's formula, along the jump": {"at the start": 4.98, "at the middle image": 6.62}}}, "series": ["The electrons' wind on dissolved Cr in conductors for wiring", "The electrons' wind on atoms that jump 2.72 Å into a vacancy of Ir"], "structures, in r²SCAN": {"crystal": {"primitive vectors, Å": [[0.0, 1.9228, 1.9228], [1.9228, 0.0, 1.9228], [1.9228, 1.9228, 0.0]], "atoms, Å": ["Ir 0 0 0"], "supercell, in primitive vectors": [[4, 0, 0], [0, 4, 0], [0, 0, 4]]}, "the jump's two sites, Å": [[0.0, 0.0, 0.0], [0.0, 1.9228, 1.9228]], "the atom and its nearest at the start, from its first site": ["Cr 0 0.021 0.021", "Ir -0.001 -1.878 1.909", "Ir 0 1.908 -1.878", "Ir -1.916 0.014 1.912", "Ir -1.916 1.911 0.014", "Ir 1.916 1.912 0.014", "Ir 1.917 0.014 1.912", "Ir -1.906 -1.903 -0.001", "Ir -1.906 0 -1.903", "Ir 1.906 0 -1.902", "Ir 1.906 -1.903 0", "Ir 0 -1.908 -1.908", "Ir 0 0.015 3.82", "Ir 0 3.82 0.015", "Ir -3.835 0 0", "Ir 3.835 0 0", "Ir 0 -3.833 -0.001", "Ir 0 -0.002 -3.833"], "the atom and its nearest at the top, from its first site": ["Cr 0 0.961 0.961", "Ir 2.048 1.939 -0.016", "Ir -2.048 -0.016 1.939", "Ir 2.049 -0.016 1.94", "Ir -2.049 1.939 -0.017", "Ir -0.001 -1.845 1.888", "Ir 0 3.768 0.035", "Ir 0 1.888 -1.846", "Ir 0 0.035 3.769", "Ir -1.911 -0.004 -1.895", "Ir -1.911 3.818 1.926", "Ir 1.911 -0.004 -1.895", "Ir 1.911 -1.895 -0.004", "Ir -1.911 -1.895 -0.004", "Ir 1.911 3.818 1.927", "Ir 1.911 1.927 3.818", "Ir -1.911 1.927 3.817", "Ir 0 -1.896 -1.896", "Ir 0 3.819 3.819"]}, "run_times": ["r²SCAN relaxation of the perfect crystal (1 atoms): 4 s on 8 vCPUs (AMD EPYC).", "r²SCAN relaxations and nudged elastic band in the DFT code (63 atoms): 6,592 s on 16 vCPUs (Intel Xeon 6975P-C).", "r²SCAN single points along a jump, with their models in local orbitals, in the DFT code (63 atoms): 4,429 s on 16 vCPUs (Intel Xeon).", "PBEsol stresses of the perfect crystal, for its volume, in the DFT code (1 atoms): 7 s on 8 vCPUs (AMD EPYC).", "PBEsol single points along a jump, with their models in local orbitals, in the DFT code (63 atoms): 4,745 s on 16 vCPUs (Intel Xeon).", "RPBE stresses of the perfect crystal, for its volume, in the DFT code (1 atoms): 7 s on 8 vCPUs (AMD EPYC).", "RPBE single points along a jump, with their models in local orbitals, in the DFT code (63 atoms): 2,726 s on 16 vCPUs (AMD EPYC).", "r²SCAN residual resistivity in the DFT code (63 atoms): 543 s on 16 vCPUs (Intel Xeon 6975P-C)."]}